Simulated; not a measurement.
{"material": "amorphous Ni₈₀Al₂₀", "nominal_atomic_percent": {"Al": 20.0, "Ni": 80.0}, "how_its_cells_were_made": "The learned potential PET-MAD-S 1.6 cooled 6 melts of about 100 atoms (starting temperature 1700 to 1900 K) at 20 to 190 K/ps, with its pressure corrected to DFT's, to 45% of their starting temperature, and then to 300 K in a few ps. VASP, in r²SCAN at one k-point, with collinear spin from a ferromagnetic start, then relaxed each glass's atoms and volume at 0 K. So fast a quench leaves more disorder than a real glass has, and the composition may really crystallise or unmix.", "cell": "Number 1 of 4. One cell's values scatter about the glass's.", "atoms_in_the_cell": {"Al": 20, "Ni": 80}, "structure": {"method": "A learned potential's quench, relaxed in r²SCAN by VASP.", "cubic_cell_side_angstrom": 10.378, "positions_angstrom": {"Al": [[8.78, 0.53, 7.05], [2.63, 3.86, 9.54], [8.57, 4.69, 6.55], [10.31, 4.02, 1.92], [1.54, 8.33, 8.24], [3.13, 7.37, 4.47], [2.04, 0.94, 3.94], [5.21, 3.99, 5.84], [9.61, 0.3, 0.56], [0.03, 6.15, 7.76], [1.04, 8.59, 0.95], [6.73, 3.94, 10.35], [8.94, 6.34, 3.05], [8.52, 2.31, 3.88], [6.53, 9.26, 3.44], [3.42, 0.82, 6.43], [5.87, 7.88, 7.82], [4.36, 6.37, 0.63], [5.38, 0.3, 9.5], [3.64, 4.75, 3.02]], "Ni": [[10.09, 1.45, 8.82], [7.15, 10.0, 0.99], [1.39, 10.35, 9.69], [4.41, 6.18, 6.79], [6.53, 6.28, 9.63], [4.52, 5.11, 8.95], [1.4, 7.03, 6.02], [5.62, 3.38, 3.43], [9.12, 3.24, 10.3], [10.02, 8.7, 6.42], [4.92, 2.72, 9.02], [9.14, 8.4, 1.72], [3.82, 7.45, 8.8], [0.33, 6.41, 1.55], [5.99, 5.45, 2.16], [6.34, 1.6, 7.51], [7.05, 7.11, 4.07], [3.34, 3.59, 7.23], [8.35, 2.86, 8.04], [2.16, 4.88, 1.2], [5.78, 1.84, 0.85], [3.4, 9.99, 8.52], [3.42, 8.57, 6.62], [5.48, 10.01, 6.67], [0.02, 1.69, 2.4], [9.68, 9.38, 8.79], [9.71, 2.6, 6.07], [4.82, 10.02, 1.69], [6.92, 7.54, 1.64], [0.68, 4.67, 6.01], [3.46, 1.5, 0.15], [7.29, 2.83, 5.82], [10.09, 0.51, 4.94], [4.8, 7.69, 2.72], [7.54, 8.65, 6.08], [5.35, 1.61, 5.14], [8.58, 5.11, 8.89], [2.28, 1.78, 8.44], [9.48, 4.43, 4.27], [7.22, 4.81, 4.41], [2.77, 9.16, 2.81], [2.88, 5.08, 5.37], [7.25, 9.68, 8.38], [8.47, 5.86, 0.75], [8.35, 7.34, 7.86], [1.61, 2.31, 6.26], [1.7, 9.35, 5.17], [3.36, 2.83, 4.67], [7.63, 1.34, 9.62], [5.32, 8.05, 5.33], [6.78, 6.24, 6.3], [0.4, 9.74, 2.97], [1.03, 2.42, 0.21], [8.95, 8.68, 4.21], [5.56, 8.43, 10.26], [2.22, 2.83, 2.27], [0.68, 7.58, 3.73], [7.9, 4.08, 2.26], [2.55, 6.97, 2.13], [2.01, 6.7, 10.08], [1.29, 5.32, 3.59], [5.08, 5.88, 4.42], [7.95, 8.19, 10.03], [0.98, 0.15, 7.19], [4.26, 10.0, 4.39], [4.38, 3.74, 0.96], [2.33, 5.71, 7.86], [7.44, 0.46, 5.13], [3.26, 8.88, 0.35], [4.11, 1.63, 2.67], [6.46, 4.32, 7.85], [9.28, 6.64, 5.47], [8.04, 1.92, 1.5], [0.45, 3.6, 8.12], [0.36, 4.95, 10.02], [10.04, 7.25, 9.78], [6.39, 1.15, 3.01], [1.95, 0.5, 1.52], [0.87, 3.0, 4.21], [8.58, 0.13, 2.91]]}}, "density": {"method": "The volume that VASP's r²SCAN gave after the learned potential's quench.", "known_error": "Against 31 measured amorphous metals it was 3% high on average, and its root-mean-square error in a change was 9%.", "g_per_cm3": 7.78}}